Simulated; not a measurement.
{"formula": "LuY3O6", "space_group": "C2", "property": "point defect", "of": {"defect": "Mg on Lu's site", "site": ["Lu", "4c", 0.249, 0.2819, 0.2166]}, "method": {"name": "HSE06 supercell at one k-point, with the atoms held where r²SCAN left them after a search in PBEsol, and corrected for its size", "program": "VASP 6.6.1, with our DFT code for the band gap and the permittivities, and pydefect 0.10.1 for the correction", "known_error": "Only two deep acceptors' levels were checked, which were 0.06 and 0.13 eV deeper than measured; it binds localised holes less deeply than our study in r²SCAN, by up to 2 eV in the widest gaps."}, "notes": ["This Mg has no valence electron left to give once the defect's charge is −1, so at +1 the further holes are on the host's atoms. Only the nearest neighbours are listed, so longer bonds may be left out.", "The remaining notes are on the crystal's structure and ground state.", "The gap in r²SCAN is typically 20 to 30% too narrow, by our tests."], "caution": "Some of these results are doubtful; see the notes after them.", "structure": {"cell": {"a": 14.913, "b": 10.548, "c": 10.543, "beta": 134.99}, "sites": [["Lu", "2a", 0, 0, 0], ["Lu", "2a", 0, 0.498, 0], ["Lu", "4c", 0.249, 0.2819, 0.2166], ["Y", "2b", 0, 0.0636, 0.5], ["Y", "2b", 0, 0.5656, 0.5], ["Y", "4c", 0.0009, 0.2808, 0.2478], ["Y", "4c", 0.0005, 0.7827, 0.7504], ["Y", "4c", 0.2174, 0.5319, 0.4671], ["Y", "4c", 0.2187, 0.0319, 0.969], ["Y", "4c", 0.249, 0.7819, 0.2809], ["O", "4c", 0.0959, 0.6501, 0.2038], ["O", "4c", 0.0981, 0.4119, 0.4879], ["O", "4c", 0.0995, 0.1517, 0.995], ["O", "4c", 0.1017, 0.9104, 0.7087], ["O", "4c", 0.128, 0.9249, 0.2778], ["O", "4c", 0.1285, 0.423, 0.9793], ["O", "4c", 0.1301, 0.1409, 0.4787], ["O", "4c", 0.1305, 0.6427, 0.7814], ["O", "4c", 0.1395, 0.8818, 0.0202], ["O", "4c", 0.1409, 0.1842, 0.7626], ["O", "4c", 0.1417, 0.3798, 0.2587], ["O", "4c", 0.1432, 0.6863, 0.5239]], "relaxed_in": "r²SCAN", "starting_structure": "a guess, made by putting other elements into another crystal's structure, and relaxing or resizing it with learned potentials"}, "values": {"host_band_gap_eV": 5.59, "stable_charges": [1, -1], "transition_levels": [{"charges": "+1/-1", "above_valence_band_eV": 1.11, "below_conduction_band_eV": 4.48}]}, "ground_state": {"method": "r²SCAN", "program": "our DFT code", "energy_above_hull_meV_per_atom": 2, "magnetic_order": "none"}, "notes_on_the_results": {"notes": ["Charges from +1 to −1 were calculated, in a supercell of 80 atoms whose images lie 10.5 Å apart. There, at one mean-value k-point, away from Γ, VASP relaxed eleven defect structures with PBEsol, and then, with r²SCAN, the best at each charge that the defect held. A relaxation stops, often at its first step in the second functional, once it is predicted to gain under 4 meV more in the first or 8 meV in the second, and that gain is counted. One that runs out of steps may have up to 50 meV left. The size correction (after Kumagai and Oba) uses a static permittivity of 12.7 to 12.9 by axis. Of three sites it is on the one that is lowest at a charge of −1, by 0.01 and 0.02 eV in PBEsol. Its other charges were started only there, and on another site its levels may differ.", "VASP then ran HSE06 on four of the defect's structures and on the perfect cell, with the atoms held. Those are the states that were stable in r²SCAN or might become so, and the hybrid hasn't tested any other charge. The valence-band top is the perfect cell's highest level, moved by r²SCAN's step from its k-point to the true top, and the gap of 5.6 eV is HSE06's by our DFT code.", "As the Fermi level rises through the gap, the defect's charge goes from +1 to −1. (+1/−1) lies 1.11 eV above the valence-band top and 4.48 eV below the conduction-band bottom. It takes more than one electron at once (negative U), and there the charge 0 lies 0.23 eV higher.", "Counting from the valence-band top, the study from r²SCAN's energies, in the same gap, has (+1/0) unsettled at 0.86 eV; (0/−1) at 1.18 eV. That study's energy at a charge of 0 isn't plain r²SCAN's, whose self-interaction tends to spread a carrier. The trapped hole's energy is taken from its orbital, as calculated in the same structure without that carrier.", "At a charge of −1, it has 6 O at 2.13 to 2.36 Å, where Lu had 6 O at 2.20 to 2.31 Å. At a charge of +1, it has 6 O at 2.11 to 2.17 Å, where Lu had 6 O at 2.20 to 2.31 Å, and 2 O atoms have moved 0.7 to 0.9 Å off their sites, and two O have formed a bond of 1.53 Å.", "With self-interaction taken out, the study in r²SCAN traps a hole 1.18 eV from the valence-band top, at a charge of 0. Methods can differ by half an eV or more on such a carrier, even on one structure.", "HSE06 often makes so wide a gap too narrow, by a few tenths of an eV or, in the widest, by over 2 eV, so levels may lie further from one edge or both than is given, and one just inside the true gap may be missed."]}, "run_times": {"this_property": ["Our DFT code, r²SCAN single point (40 atoms, 24 k-points): 16 s on 16 vCPUs (AMD EPYC).", "Our DFT code, HSE06 single point with band energies (40 atoms, 2×2×2 k-mesh, bands at 2 k-points): 5.1 min on 16 vCPUs (AMD EPYC).", "Our DFT code, r²SCAN single point with band energies (40 atoms, 32 k-points, bands at 4 k-points): 25 s on 16 vCPUs (AMD EPYC).", "Our DFT code, r²SCAN DFPT Γ-point phonons, permittivity and Born charges with their ground state (40 atoms, 24 k-points, further k-points of its own for the field's response): 5.0 min on 16 vCPUs (AMD EPYC).", "pydefect, finite-size charge corrections, 20 runs: 2 to 4 s each on 4 vCPUs, summing to 50 s.", "Its runs, timed or not, include those on the perfect crystal, and the semilocal search for the defect's structures."]}}